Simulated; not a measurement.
{"material": "amorphous SiO₂/largely crystalline HfO₂ with an oxide layer of 50% Ca and 50% Na", "family": "dipole layers between amorphous silica and largely crystalline hafnia", "design": {"dopant": "Na", "codopant": "Ca", "share": 50}, "added_cations_1e14_per_cm2": {"Ca": 3.63, "Na": 3.63}, "method": "Learned potentials made this structure. NEP89 quenched the two films, and PET-MAD relaxed them, and then, with every mass set to 25 u, melted the middle of the stack at 5000 K, held it at 3200 K for 4.5 ps, cooled it to 1400 K in 9 ps and then to 100 K, and relaxed it. r²SCAN at 500 eV (PAW, Γ point, dipole correction) then relaxed it for up to 12 steps, towards 0.12 eV/Å. Atoms tagged 0 stayed where the potentials put them, and those tagged 2 moved as one body. The undoped stacks' and crystalline oxides' values were calculated beforehand in the DFT code, with the same PAW files. A threshold shift is the vacuum step of a blank, which is the same stack with a layer of HfO₂, less this stack's.", "check_against_measurements": "This method missed its check: for six elements, differences between mean shifts were 0.32 V off, where 0.25 was allowed and predicting no change gives 0.44. That supports a large change's direction, and not its size. The other quantities are unchecked. No measured shift was compared for Ca. No measured shift was compared for Na.", "limits": "There is no silicon channel, gate metal or fixed charge, and the layer was put at the interface by hand. The potentials have no explicit long-range electrostatics. PET-MAD's energies favour large dipoles more than r²SCAN's do, so it probably exaggerates differences between layers. The slab's free faces can set its gap. The melt's height is fixed by an assumed volume for each oxide, which the added thickness mostly repeats.", "note": "This is one small glass. Its step scatters from glass to glass by 0.6 to 1.2 V, depending on the layer, so only the mean of many is a prediction. A state's shares are as the DFT code divides it among the atoms, and another division would give other shares.", "zero_of_the_shifts": "The blank only adds HfO₂ to HfO₂, which should shift nothing, yet its vacuum step lies 0.26 ± 0.05 V from that of the stack with no layer, for an unknown cause. So the zero of these shifts is unsure by about that much, and those from the blank were mostly more negative than the measured ones.", "threshold_shift_of_all_cells_V": {"mean": -1.185, "standard_error": 0.087, "cells": 128, "mean_from_the_stack_with_no_layer": -0.92}, "r2SCAN": {"vacuum_step_hafnia_less_silica_eV": 1.178, "slab_gap_eV": 2.891, "highest_filled_state_shares": {"Si": 0.0, "O": 0.95, "Hf": 0.05, "Ca": 0.0, "Na": 0.0}, "lowest_empty_state_shares": {"Si": 0.18, "O": 0.64, "Hf": 0.01, "Ca": 0.04, "Na": 0.14}, "threshold_shift_V": -2.722, "largest_force_left_eV_per_angstrom": 0.25, "dopants": {"Ca": {"effective_coordination_number": 4.56, "oxygen_bond_angstrom": 2.326, "share_of_its_oxygens_on_Si": 0.5, "share_of_its_oxygens_on_Hf": 0.56}, "Na": {"effective_coordination_number": 3.94, "oxygen_bond_angstrom": 2.351, "share_of_its_oxygens_on_Si": 0.67, "share_of_its_oxygens_on_Hf": 0.47}}, "Si_O_Si_bridges": 43, "oxygens_on_one_Si": 10, "O_O_bonds": 0}, "structure_from_the_learned_potentials": {"cell_angstrom": [10.5, 10.5, 28.0], "elements": "Si O Si Si Si O O O O Si O O Si O O O O O Si O O Si O O Si Si O Si O Si O O O O Si O O Si O Si O O O Si Si O Si Si Si O Si O O O Si O O O O O O O O Si O O O O O Si O O Hf O Hf O O O O O O Hf O O O Hf Hf O Hf O O Hf Hf Hf O O Hf O Hf O O Hf Hf Hf O Hf O O O Hf O O Hf Hf Hf O O O O O O Hf O O Hf O O O O O O O O O O Hf O O Hf Hf O O O O O Ca Na O Na Na Ca O Na O O O Ca Ca", "tags": "00001001110001000001110011011001110110111000011011000011100110111100100022121212221221212222211121112112212222112212212112211122222111111211111111111111111111", "positions_angstrom": [[8.664, 9.329, 6.139], [10.185, 8.838, 6.078], [7.684, 6.596, 5.992], [7.259, 2.282, 8.418], [8.742, 7.423, 10.848], [2.057, 10.131, 6.06], [5.978, 1.662, 7.625], [6.806, 4.862, 12.766], [7.884, 6.038, 10.696], [2.775, 2.355, 9.0], [9.453, 3.037, 5.146], [3.985, 9.291, 7.536], [4.941, 5.082, 6.166], [10.132, 10.258, 9.599], [10.035, 4.465, 7.395], [1.264, 8.725, 8.124], [8.048, 9.364, 7.659], [1.68, 3.224, 8.192], [7.469, 8.053, 8.459], [3.831, 1.527, 14.989], [3.757, 7.336, 9.704], [3.56, 0.281, 15.949], [6.226, 5.941, 5.649], [8.746, 0.332, 5.529], [5.251, 4.35, 9.09], [6.473, 5.753, 11.5], [8.416, 2.32, 7.303], [9.263, 0.89, 10.384], [4.121, 3.212, 9.255], [5.539, 1.998, 6.079], [4.389, 0.881, 5.808], [1.503, 6.344, 11.913], [10.008, 7.545, 9.791], [7.871, 1.384, 9.624], [3.386, 0.126, 6.85], [2.292, 1.725, 10.412], [0.54, 4.946, 9.865], [2.026, 5.938, 6.013], [8.654, 0.483, 11.793], [4.468, 7.896, 11.095], [6.752, 3.684, 9.01], [6.88, 1.986, 5.156], [7.811, 8.13, 5.391], [4.512, 8.522, 8.837], [0.859, 4.606, 8.309], [10.202, 2.213, 10.676], [1.169, 2.15, 11.512], [1.22, 8.806, 6.503], [0.676, 4.99, 11.506], [5.35, 5.152, 10.476], [9.922, 4.499, 5.766], [8.8, 5.603, 5.37], [1.813, 5.718, 7.614], [5.887, 7.891, 8.318], [1.816, 7.894, 12.186], [1.571, 3.68, 11.918], [5.766, 7.237, 11.786], [4.932, 5.23, 7.769], [3.539, 5.602, 5.547], [1.376, 8.854, 10.913], [3.46, 9.369, 15.124], [0.9, 5.006, 5.25], [4.847, 9.329, 10.291], [0.469, 8.842, 9.546], [7.724, 8.44, 10.016], [9.048, 7.859, 12.336], [4.967, 3.49, 5.855], [1.839, 7.519, 5.76], [2.022, 0.205, 16.625], [8.409, 1.913, 5.732], [7.998, 6.759, 7.607], [3.024, 1.074, 8.093], [6.187, 5.272, 21.329], [7.299, 3.522, 21.038], [3.855, 10.367, 19.086], [10.02, 0.02, 20.841], [10.017, 2.02, 16.617], [7.63, 1.773, 22.852], [6.895, 1.853, 16.849], [4.821, 1.77, 22.804], [10.019, 3.515, 20.836], [3.523, 0.019, 22.427], [9.776, 10.214, 15.262], [2.051, 0.019, 21.035], [7.3, 0.024, 21.039], [8.846, 8.666, 16.372], [0.935, 1.769, 21.317], [1.767, 3.401, 17.423], [0.937, 8.769, 21.32], [2.379, 8.77, 22.85], [2.378, 1.772, 22.843], [8.775, 3.52, 22.425], [0.937, 5.268, 21.318], [0.26, 6.556, 17.635], [8.766, 7.268, 17.898], [7.562, 7.278, 15.554], [6.188, 8.774, 21.327], [8.73, 10.384, 17.898], [0.2, 0.483, 17.721], [0.485, 1.733, 19.162], [4.771, 0.022, 20.844], [4.139, 7.088, 18.819], [3.218, 3.499, 18.661], [8.774, 0.022, 22.427], [7.632, 5.271, 22.854], [1.542, 8.598, 15.745], [10.073, 1.77, 22.797], [4.821, 5.271, 22.803], [2.049, 7.019, 21.036], [6.185, 1.773, 21.328], [6.117, 1.571, 19.227], [3.267, 5.44, 19.09], [3.524, 7.019, 22.428], [3.521, 3.519, 22.427], [6.718, 0.08, 17.974], [10.018, 7.018, 20.837], [4.821, 8.769, 22.8], [4.637, 0.094, 17.186], [2.378, 5.269, 22.849], [2.895, 8.666, 19.004], [0.592, 5.31, 19.163], [8.777, 7.02, 22.428], [7.631, 8.776, 22.854], [3.096, 1.599, 19.259], [6.562, 3.422, 18.345], [5.245, 7.107, 17.184], [4.77, 7.02, 20.844], [10.073, 5.268, 22.793], [4.77, 3.52, 20.845], [2.05, 3.521, 21.032], [10.073, 8.765, 22.796], [2.082, 7.047, 16.736], [4.689, 3.362, 17.416], [5.795, 9.107, 19.093], [8.463, 3.435, 18.528], [7.033, 6.274, 17.319], [6.902, 4.527, 16.52], [7.299, 7.023, 21.044], [10.364, 3.597, 18.303], [8.385, 1.236, 15.67], [10.094, 5.0, 16.741], [0.325, 8.902, 17.451], [10.265, 7.512, 15.43], [7.722, 2.225, 14.166], [9.837, 4.876, 12.374], [8.961, 6.18, 14.119], [6.746, 10.17, 11.065], [1.074, 1.148, 12.73], [3.015, 0.068, 13.143], [5.52, 8.367, 15.329], [5.641, 3.062, 15.323], [3.437, 8.139, 12.284], [1.616, 2.66, 15.361], [7.187, 9.941, 15.99], [6.264, 5.359, 19.094], [1.331, 8.535, 13.563], [8.322, 3.178, 12.299], [10.06, 9.864, 13.085]]}, "structure_after_r2SCAN": {"cell_angstrom": [10.5, 10.5, 28.0], "elements": "Si O Si Si Si O O O O Si O O Si O O O O O Si O O Si O O Si Si O Si O Si O O O O Si O O Si O Si O O O Si Si O Si Si Si O Si O O O Si O O O O O O O O Si O O O O O Si O O Hf O Hf O O O O O O Hf O O O Hf Hf O Hf O O Hf Hf Hf O O Hf O Hf O O Hf Hf Hf O Hf O O O Hf O O Hf Hf Hf O O O O O O Hf O O Hf O O O O O O O O O O Hf O O Hf Hf O O O O O Ca Na O Na Na Ca O Na O O O Ca Ca", "tags": "00001001110001000001110011011001110110111000011011000011100110111100100022121212221221212222211121112112212222112212212112211122222111111211111111111111111111", "positions_angstrom": [[8.664, 9.329, 6.139], [10.185, 8.838, 6.078], [7.684, 6.596, 5.992], [7.259, 2.282, 8.418], [8.743, 7.322, 10.847], [2.057, 10.131, 6.06], [5.978, 1.662, 7.625], [6.553, 4.816, 12.757], [7.829, 5.944, 10.752], [2.77, 2.354, 9.0], [9.453, 3.037, 5.146], [3.985, 9.291, 7.536], [4.941, 5.082, 6.166], [10.085, 10.197, 9.588], [10.035, 4.465, 7.395], [1.264, 8.725, 8.124], [8.048, 9.364, 7.659], [1.68, 3.224, 8.192], [7.469, 8.053, 8.459], [3.725, 1.743, 14.614], [3.725, 7.364, 9.695], [3.448, 0.536, 15.614], [6.226, 5.941, 5.649], [8.746, 0.332, 5.529], [5.237, 4.349, 9.089], [6.37, 5.766, 11.515], [8.416, 2.32, 7.303], [9.182, 0.814, 10.39], [4.122, 3.2, 9.249], [5.539, 1.998, 6.079], [4.389, 0.881, 5.808], [1.665, 6.293, 11.828], [10.012, 7.456, 9.774], [7.867, 1.415, 9.615], [3.386, 0.126, 6.85], [2.268, 1.744, 10.402], [0.543, 4.916, 9.858], [2.026, 5.938, 6.013], [8.591, 0.35, 11.768], [4.447, 7.942, 11.077], [6.743, 3.69, 9.01], [6.88, 1.986, 5.156], [7.811, 8.13, 5.391], [4.512, 8.522, 8.837], [0.859, 4.606, 8.309], [10.147, 2.147, 10.665], [1.108, 2.12, 11.49], [1.22, 8.806, 6.503], [0.704, 5.013, 11.503], [5.283, 5.21, 10.432], [9.922, 4.499, 5.766], [8.8, 5.603, 5.37], [1.813, 5.718, 7.614], [5.887, 7.891, 8.318], [1.84, 7.852, 12.168], [1.48, 3.643, 11.947], [5.748, 7.282, 11.775], [4.932, 5.23, 7.769], [3.539, 5.602, 5.547], [1.347, 8.812, 10.906], [3.338, 9.582, 14.858], [0.9, 5.006, 5.25], [4.889, 9.339, 10.274], [0.433, 8.792, 9.545], [7.731, 8.34, 10.008], [8.958, 7.903, 12.286], [4.967, 3.49, 5.855], [1.839, 7.519, 5.76], [1.946, 0.432, 16.364], [8.409, 1.913, 5.732], [7.998, 6.759, 7.607], [3.024, 1.074, 8.093], [6.248, 5.607, 20.901], [7.36, 3.857, 20.611], [3.811, 10.712, 18.737], [10.081, 0.355, 20.413], [10.104, 2.239, 16.231], [7.69, 2.108, 22.425], [6.862, 2.175, 16.328], [4.882, 2.105, 22.377], [10.08, 3.85, 20.409], [3.584, 0.354, 22.0], [9.823, 10.368, 15.011], [2.112, 0.354, 20.608], [7.362, 0.359, 20.611], [8.728, 8.955, 16.078], [0.996, 2.104, 20.89], [1.775, 3.777, 16.995], [0.998, 9.104, 20.893], [2.44, 9.106, 22.422], [2.439, 2.107, 22.416], [8.836, 3.855, 21.998], [0.998, 5.603, 20.891], [0.011, 6.964, 17.572], [8.526, 7.66, 17.684], [7.46, 7.579, 15.284], [6.249, 9.109, 20.899], [8.629, 10.718, 17.475], [0.122, 0.739, 17.481], [0.604, 2.062, 18.781], [4.832, 0.357, 20.417], [3.725, 7.415, 18.44], [3.296, 3.826, 18.182], [8.835, 0.357, 22.0], [7.692, 5.606, 22.427], [1.483, 8.813, 15.659], [10.134, 2.106, 22.369], [4.882, 5.606, 22.376], [2.11, 7.354, 20.609], [6.246, 2.108, 20.9], [6.121, 1.917, 18.781], [3.301, 5.658, 18.89], [3.584, 7.354, 22.001], [3.582, 3.854, 22.0], [6.624, 0.437, 17.526], [10.079, 7.354, 20.409], [4.882, 9.104, 22.372], [4.569, 0.388, 16.794], [2.439, 5.604, 22.422], [2.668, 9.131, 18.768], [0.644, 5.588, 18.82], [8.838, 7.355, 22.001], [7.692, 9.111, 22.426], [3.176, 1.982, 18.842], [6.7, 3.697, 17.896], [5.002, 7.36, 16.935], [4.831, 7.355, 20.416], [10.134, 5.603, 22.366], [4.831, 3.855, 20.417], [2.111, 3.856, 20.604], [10.134, 9.1, 22.369], [2.058, 7.379, 16.847], [4.786, 3.775, 16.94], [5.762, 9.478, 18.635], [8.559, 3.345, 18.095], [6.835, 6.643, 17.066], [7.059, 4.94, 16.119], [7.36, 7.358, 20.616], [10.419, 3.88, 17.974], [8.456, 1.505, 15.309], [9.896, 5.37, 16.59], [0.203, 9.17, 17.321], [10.229, 7.679, 15.418], [7.984, 2.617, 13.83], [9.846, 5.057, 12.323], [8.898, 5.901, 14.581], [6.992, 9.367, 11.946], [1.085, 1.077, 12.664], [3.153, 0.244, 12.824], [5.396, 8.675, 15.153], [5.706, 3.478, 14.867], [3.44, 8.199, 12.27], [1.573, 2.761, 15.005], [7.156, 10.248, 15.511], [6.451, 5.562, 18.722], [1.29, 8.402, 13.537], [8.304, 3.459, 11.923], [10.137, 9.804, 12.934]]}, "run_times": ["melt and quench of 2 cells with the learned potential PET-MAD, 64 runs (158 atoms): 2,185 to 5,118 s each on 4 vCPUs (AMD EPYC, Intel Xeon).", "r²SCAN relaxation, 128 runs (158 atoms): 114 to 1,376 s each on 16 vCPUs (AMD EPYC, Intel Xeon).", "HSE06 single point, 4 runs (158 atoms): 381 to 628 s each on 16 vCPUs (AMD EPYC)."]}